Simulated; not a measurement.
{"formula": "Y5Pd2In4", "space_group": "Pbam", "property": "dilute substitutional solute", "of": {"solute": "Al"}, "method": {"name": "r²SCAN supercell, relaxed in a fixed cell and corrected for its strain", "program": "dft", "known_error": "In pure non-magnetic metals, plain r²SCAN missed 22 measured heats of solution by 0.13 eV on average and up to 0.5, 32 changes of volume by 0.6 Å³ and up to 3.8, with transition metals' the worst, and 18 bindings with a vacancy by 0.07 eV and up to 0.2, and all three heats at saturation were 0.3 to 0.7 eV too high; no compound was checked."}, "notes": ["One atom of Al took the place of one of In or Pd or Y in a supercell of 88 atoms that repeats every 10.9 Å, and the atoms were relaxed in the fixed cell. Each of six unlike sites was calculated.", "An element's sites are numbered in the order in which the structure lists them."], "values": {"replaces": "In", "site": ["In", "4h", 0.2096, 0.5688, 0.5], "heat_of_solution_from_its_element_eV": -0.62, "chemical_potential_of_the_replaced_atom_for_that_heat_from_its_element_eV": -1.03, "heat_of_solution_at_saturation_eV": 0.29, "change_of_volume_Å3_per_solute_atom": -4.7}, "structure": {"cell": {"a": 8.063, "b": 18.204, "c": 3.655}, "sites": [["Y", "2a", 0, 0, 0], ["Y", "4g", 0.117, 0.4171, 0], ["Y", "4g", 0.241, 0.2193, 0], ["Pd", "4h", 0.0248, 0.3044, 0.5], ["In", "4h", 0.0786, 0.8497, 0.5], ["In", "4h", 0.2096, 0.5688, 0.5]], "relaxed_in": "r²SCAN", "starting_structure": "a calculated one from the Materials Project"}, "ground_state": {"method": "r²SCAN", "program": "dft", "energy_above_hull_meV_per_atom": 0, "magnetic_order": "none"}, "notes_on_the_results": {"notes": ["Its heat of solution on In2 is −0.62 eV, counted from fcc Al (space group Fm-3m), so dissolving it gives off heat. That is for the growth of the host that favours the solute most, with a chemical potential, counted from the element at 0 K, of −1.03 eV for In, in equilibrium with solid Y₁₁Pd₄In₉ (structure by analogy) and solid YPd from the Materials Project. The heat would be −0.59 eV on In1, 0.10 eV on Pd, 0.39 eV on Y2, 0.76 eV on Y1 and 0.93 eV on Y3, in the growth that favours each. So those differences needn't be site preferences. The Al prefers the site of In2 to that of Pd by 0.72 eV where the host is grown poorest in In or Pd, and the site of In2 to that of Pd by 0.56 eV where it is poorest in Y. At saturation the heat on In2 is 0.29 eV, with chemical potentials, counted from the elements at 0 K, of −0.91 eV for Al and −1.03 eV for In, in equilibrium with solid Y₁₁Pd₄In₉ (structure by analogy), solid YPdAl from the Materials Project and solid YPd from the Materials Project. That heat depends on how stable solid Y₁₁Pd₄In₉ really is, for which only a predicted structure was used. The higher the heat at saturation, the less dissolves.", "With the Al on In2, relaxing moves the nearest atoms: 1 Pd by 0.08 Å inwards; 8 Y by 0.04 Å inwards on average; 1 In by 0.03 Å inwards. The Al ends 0.05 Å off the site, and as nearest neighbours has 1 Pd at 2.86 Å, 8 Y at 3.16 to 3.39 Å and 1 In at 3.32 Å. By the cell's stress and the host's bulk modulus, each atom of Al would shrink the crystal by 4.7 Å³, or 19% of a mean atom's volume. This state has no moments, and no run started with one on the solute.", "On In1 the Al would change the volume by −4.1 Å³, and has 2 Pd at 2.80 to 3.23 Å, 8 Y at 3.26 to 3.36 Å and 1 In at 3.36 Å. On Pd it would change the volume by +5.7 Å³, and has 3 In at 2.89 to 3.34 Å and 6 Y at 2.98 to 3.06 Å. On Y2 it would change the volume by −9.8 Å³, and has 2 Pd at 2.56 Å, 6 In at 3.17 to 3.66 Å and 5 Y at 3.28 to 3.59 Å. On Y1 it would change the volume by −10.2 Å³, and has 8 In at 3.15 to 3.34 Å and 4 Y at 3.25 to 3.49 Å.", "No site between the atoms was calculated. Each cell was relaxed again after the Al had been pushed 0.3 Å off its place, so that no symmetry could hold it. That gained no more than 0.02 eV. A lower form may still have been missed. Zero-point motion and the entropy of vibrations are left out."]}, "run_times": {"this_property": ["Choice of a supercell: 2 s on 16 vCPUs (Intel Xeon).", "r²SCAN single point, 16 runs: from 26 s (22 atoms, 288 k-points) to 54 min (88 atoms, 72 k-points, spin-polarised) on 16 vCPUs, summing to 2.7 h.", "r²SCAN relaxation in a fixed cell, 19 runs (88 atoms, 8 k-points): from 36 s (4 steps) to 8.8 min (spin-polarised, 6 steps) on 16 vCPUs, summing to 37 min.", "Together these used 53 vCPU-hours.", "Its runs, timed or not, include those on the perfect crystal, but not any shared ones behind its elements' energies and its competing phases."]}}